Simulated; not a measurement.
{"formula": "Ca3Pt2Si4", "space_group": "C2/m", "property": "plasma frequency and Fermi velocity", "method": {"name": "r²SCAN", "program": "The DFT code and BoltzTraP2 26.3.1", "known_error": "In our tests on 28 metals, its plasma frequencies missed the measured ones by 13% in the median and were mostly too high, most of all in the magnets Fe and FeSn, at 1.7 and 2.6 times the measured."}, "notes": ["BoltzTraP2 interpolated the bands from 2398 irreducible k-points. The sums over the Fermi surface are at 300 K, without spin–orbit coupling. The plasma frequency is Drude's, unscreened. All electrons are taken to have one mean free path λ, which isn't calculated. Correlations that make electrons heavier are left out."], "values": {"plasma_frequency_eV": 4.08, "rms_fermi_velocity_1e5_m_per_s": 7.08, "resistivity_times_mean_free_path_1e-16_ohm_m2": 22.5, "lowest_plasma_frequency_eV": 1.43, "highest_plasma_frequency_eV": 5.77, "resistivity_times_mean_free_path_along_best_axis_1e-16_ohm_m2": 11.9, "resistivity_times_mean_free_path_along_worst_axis_1e-16_ohm_m2": 116}, "structure": {"cell": {"a": 11.471, "b": 3.909, "c": 8.521, "beta": 97.9}, "sites": [["Ca", "2a", 0, 0, 0], ["Ca", "4i", 0.3318, 0, 0.3361], ["Pt", "4i", 0.3901, 0, 0.7234], ["Si", "4i", 0.0516, 0, 0.3899], ["Si", "4i", 0.2804, 0, 0.9388]], "relaxed_in": "r²SCAN", "starting_structure": "a calculated one from the Alexandria database"}, "ground_state": {"method": "r²SCAN", "program": "dft", "energy_above_hull_meV_per_atom": 10, "magnetic_order": "none"}, "notes_on_the_results": {"notes": ["The plasma frequency is 5.77 eV along b, 3.82 at 18° from [10−1] and 1.43 along [101], with a root mean square of 4.08. On their own k-mesh, these sums have 0.27 states per eV and atom at the Fermi level.", "The resistivity times λ is 11.9 × 10⁻¹⁶ Ω m² along b, 24.4 at 20° from [10−1] and 116 at 3° from [101], with a harmonic mean of 22.5."]}, "run_times": {"this_property": ["r²SCAN single point with band energies, 8 runs (9 atoms, 240 k-points): from 10 s (bands at 111 k-points) to 21 s (bands at 320 k-points) on 16 vCPUs (AMD EPYC), summing to 2.3 min.", "BoltzTraP2, band interpolation and Boltzmann transport, 4 runs (9 atoms, 5 bands): from 3 s (111 irreducible k-points) to 32 s (2,398 irreducible k-points) on 4 vCPUs (AMD EPYC), summing to 46 s.", "Together these used 39 vCPU-minutes."]}}